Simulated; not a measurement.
{"fragment": "H2", "formula": "H2", "covered_by": "CO*, 10 in the cell, or 9.9 a nm²", "face": "Rh(111)", "about": "Part of a network of reactions for the thermal atomic layer deposition of Rh on itself. The slab was cut from the crystal at rev-vdW-DF2's lattice (a = 3.811 Å), and is 6.6 Å thick, with its lowest 50% of atoms held. In rev-vdW-DF2's tests of this slab with Cl, CO and an adatom, a finer k-mesh than the energies' moved an energy of adsorption by up to 0.01 eV (0.6%), a wider cell (where the site was the same) by 0.04 eV (2.1%), and more held layers by 0.06 eV (3.0%), where the percentages are of those energies' mean size. The clean slab has no moment in rev-vdW-DF2, but r²SCAN+rVV10 has a magnetic state that is 3 meV an atom lower, which isn't used.", "method": "Plane-wave PAW DFT in our DFT code. rev-vdW-DF2 made the structures and vibrations, from starts that learned potentials proposed, and r²SCAN+rVV10, optB88-vdW and RPBE are single points on those structures. optB88-vdW is close kin to rev-vdW-DF2, so their agreement shows little. RPBE has no dispersion, so it binds large fragments too weakly, to the slab and to each other. A star marks what is adsorbed. Energies are electronic, with no zero-point energy unless they say so. PET-MAD ran with D3 dispersion. The slab is Rh64, with its lowest 32 atoms held, in a cell of 1.01 nm² by 22.5 Å, with a dipole correction. Its k-mesh is 2×2 shifted for structures and 3×3 shifted for energies, which are extrapolated from a Gaussian smearing of 0.2 eV. Each energy had a search for lower electronic states. rev-vdW-DF2's also tested for a magnet, and the other methods have spin only where it found one. In a bond or a structure the slab's atoms are marked (s) and the layer's (l), and z is from the slab's highest atom under the layer alone. Atoms count as bonded within 1.22 times the sum of their covalent radii plus 0.1 Å, and hollows of different stacking aren't told apart. Wavenumbers are with the slab held still, so by the reduced mass the stretch of a bond to one of its atoms is too low, by up to about half where that atom is much the lighter. The layer is held still too, so the stretch of a heavy atom's bond to one of its light atoms can be several times too low. The layer's copies are spectators, and whatever the equation names is added to them. Every structure has that same count, which stay whole on the slab but are arranged anew, and its energy is taken against the layer alone, as its own search arranged it, which needn't be the lowest way. What is added can squeeze the spectators into the rest of a small cell, which can cost more than on a wide face at this coverage. Only a metal atom that is added, bare or in a complex, may bond to spectators, and not if one of its ligands is their like. Any other bond to one counts as another species, and so as another step. Whether such a layer would form, or last at a process's temperature, isn't tested here.", "the_layer_alone_in_rev-vdW-DF2": {"copies_by_their_bonds": {"C to 3 Rh": 6, "C to 2 Rh": 2, "C to 1 Rh": 2}}, "known_errors": ["Against 9 binding energies of H, O and small molecules on Ru, Rh and Ir, derived from measurements, the mean absolute error was 0.33 eV (29% of the mean size) in rev-vdW-DF2, 0.49 (43%) in r²SCAN+rVV10, 0.33 (29%) in optB88-vdW and 0.29 (25%) in RPBE. In rev-vdW-DF2, all of them were too strong. RPBE's error is mostly that of NH₃ and two alkanes, which it binds too weakly or not at all. In rev-vdW-DF2, 7 differences between them of over 0.2 eV (0.61 on average) were 25% off, and 100% had the right sign. So rev-vdW-DF2 missed our pass mark (0.2 eV and 25%, with differences under 50% off and 85% right in sign). Trends between faces are barely tested. No measured case had a halogen, a precursor or a large ligand, or was on Mo or a compound.", "That check is of clean faces. Among spectators only two values were checked, water's binding among O on Ru and CO's barrier to burning among O on Rh (with 0.44 of a layer, against the measured 0.5), and the mean absolute error was 0.18 eV (20% of the mean size) in rev-vdW-DF2, 0.33 (37%) in r²SCAN+rVV10, 0.18 (21%) in optB88-vdW and 0.27 (30%) in RPBE. These are too few for a pass.", "A lower arrangement may exist. A fragment that is no step's reactant has seldom had such a start.", "Of 161 random states and tops on covered faces, a search twice as long from another seed found one lower by over 0.1 eV for 29 (18%), by 1.12 eV at most, and only a higher one for 25. It found one for 1 of the 2 that had none.", "In 14 random cases with no spin in the narrower cells, VASP's r²SCAN+rVV10 gave the saddles' heights over their two ends within 0.008 eV of this program's on average (1.0% of their mean size), and 0.04 eV at worst."], "search": "The learned potential PET-MAD relaxed 56 starts, and then 32 changes to the lowest. The starts brought the free molecule down onto the layer or into a hole in it, or took its poses from the clean face, so a lower form may lie behind a barrier. Some were set aside, as it left the surface (5 starts); it broke up (1 start). Another learned potential relaxed the lowest again. DFT relaxed 6 of the proposed structures.", "reaction": "H2(g) → H2*", "its_energy_eV": {"covered": {"rev-vdW-DF2": -0.14, "r²SCAN+rVV10": -0.33, "optB88-vdW": -0.08, "RPBE": 0.32, "range": "0.65 eV, 299% of their mean size (0.25 eV without RPBE)", "signs": "differ, but only by RPBE's"}, "clean": {"rev-vdW-DF2": -0.47, "r²SCAN+rVV10": -0.65, "optB88-vdW": -0.39, "RPBE": -0.22}}, "rise_from_the_clean_face_eV": {"rev-vdW-DF2": 0.32, "r²SCAN+rVV10": 0.33, "optB88-vdW": 0.31, "RPBE": 0.54, "range": "0.23 eV, 61% of their mean size (0.02 eV without RPBE)", "signs": "agree"}, "entrance": "PET-MAD pressed the molecule through the layer onto the slab and lifted it off in several ways, and DFT relaxed only the highest point of the lowest one or two, with the height of its centre held and springs that keep its bonds from stretching far, which can raise it. A point whose layer then moved by over 0.8 Å is passed over, so the easiest way in may be lower. It lay 5.0 Å from the slab, and at 0.11 eV against the free molecule in rev-vdW-DF2. It was still 1.7 Å above the layer there, so that energy probably comes from bending the molecule or rearranging the layer, which weren't told apart. It may be a real cost of getting ready to bind, or may be the search's.", "in_rev-vdW-DF2": {"bonded": "H to 1 Rh (×2)", "bonded_on_the_clean_face": "H to 1 Rh (×2)", "bonds_to_the_slab_Å": {"H1–Rh(s)": [1.77], "H2–Rh(s)": [1.77]}, "own_bonds_Å": {"H1–H2": 0.85}, "bader_charge_e": 0.09, "bader_charges_e": {"H1": 0.04, "H2": 0.04}, "work_function_eV": {"the_layer_alone": 7.07, "with_it": 6.97}, "wavenumbers_cm-1": "182 392 461 744 1467 2974", "to_the_nearest_spectators_Å": ["H1–C(l) 2.78", "H2–C(l) 2.82", "H1–C(l) 2.83"], "structure_Å": "H1 0.00 0.00 1.58; H2 0.56 0.64 1.56; Rh(s) 0.25 0.31 -0.15; C(l) -2.44 -1.32 1.35; C(l) 0.28 3.44 1.35; C(l) 0.16 -2.82 1.38"}, "doubts": ["Some of these results are doubtful; see the notes after them."], "notes_on_the_results": {"doubts": ["On PET-MAD 30 of 40 starts of H2* on the clean face broke up, so it may split as it lands. Its state is only the lowest that stayed whole."]}, "run_times": ["a search for a fragment's layers with the learned potential PET-MAD (104 atoms): 1,546 s on 16 vCPUs (AMD EPYC).", "anneals by molecular dynamics, and relaxations with a learned potential, and not DFT (84 atoms): 80 s on one shared H100.", "relaxations with a learned potential, and not DFT, 2 runs (84 to 86 atoms): 2 s each on one shared H100.", "rev-vdW-DF2 relaxation of a slab in our DFT code, 10 runs (84 to 86 atoms): 51 to 186 s each on 16 vCPUs (AMD EPYC, Intel Xeon).", "rev-vdW-DF2 single point on a slab in our DFT code, with a search for lower electronic states, 6 runs (84 to 86 atoms): 41 to 333 s each on 16 vCPUs (AMD EPYC, Intel Xeon).", "a search for a fragment's poses with the learned potential PET-MAD (66 atoms): 152 s on 16 vCPUs (AMD EPYC).", "a search for a fragment's poses among spectators with the learned potential PET-MAD (86 atoms): 512 s on 16 vCPUs (Intel Xeon).", "r²SCAN+rVV10 single point on a slab in our DFT code, with a search for lower electronic states, 4 runs (84 to 86 atoms): 127 to 269 s each on 16 vCPUs (AMD EPYC, Intel Xeon).", "optB88-vdW single point on a slab in our DFT code, with a search for lower electronic states, 4 runs (84 to 86 atoms): 48 to 84 s each on 16 vCPUs (AMD EPYC, Intel Xeon).", "RPBE single point on a slab in our DFT code, with a search for lower electronic states, 4 runs (84 to 86 atoms): 39 to 76 s each on 16 vCPUs (AMD EPYC, Intel Xeon).", "rev-vdW-DF2 force constants of an adsorbate by finite differences in our DFT code (86 atoms): 406 s on 16 vCPUs (Intel Xeon).", "rev-vdW-DF2 relaxation with a molecule's height held in our DFT code, with the learned potential PET-MAD choosing the steps, 2 runs (86 atoms): 84 to 118 s each on 16 vCPUs (AMD EPYC)."]}